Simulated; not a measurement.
{"material": "amorphous Al₁O₁.₂₉N₀.₁₄ on 4H-SiC", "family": "amorphous insulators on GaN and silicon carbide", "design": {"channel": "4H-SiC", "host": "Al", "guest": "Al", "share": 0.2, "nitrogen": 0.1}, "what": "one cell of amorphous Al₁O₁.₂₉N₀.₁₄", "formula": "Al51N7O66", "method": "Quenched from the melt with the learned potential PET-MAD, which also gave the vibrations, and relaxed with its cell in r²SCAN (our DFT code). The gap with vibrations is from one snapshot, so its difference from the gap at rest is noisy. A gap is at Γ. It passes over one filled level for every 20 anions, and up to as many empty ones that are spread over fewer than ten atoms. Our DFT code is version 0.2.0, and VASP is version 6.6.1, in our patched build r10. PET-MAD gives forces in two ways, as the gradient of its energy and by a quicker direct prediction, which needn't agree with it. This cell was quenched with the gradient, and the glasses in the method's own check against measurements with the direct forces. The optical permittivity is from r²SCAN in VASP.", "check_against_measurements": {"summary": "Barriers for holes were compared with 18 photoemission values from three groups, mostly of simple oxides on GaN. A change of insulator within one group's values was 0.63 eV off, against 1.03 eV for predicting no change, but among the metal oxides alone it was hardly better than predicting no change. Barriers for electrons failed the same check (1.6 eV off, no better than no change), and oxynitrides, the interface's own dipole and the other properties are unchecked.", "properties": {"barrier for holes": {"bar": "missed, with an error in a change of 0.63 eV, where 0.5 was allowed and predicting no change gives 1.03", "least_change_taken_as_resolved": "0.65 eV"}}, "failed": {"barrier for electrons": "an error in a change of 1.63 eV, against a bar of 0.50 and 1.60 for predicting no change"}}, "known_limit": "Against 12 measured cases on GaN and SiC, ten of this method's conduction edges were within about 0.8 eV, as often high as low. MgO's was about 3 eV too low, and that of an oxide of Al and Ti 1.5 eV too high. So a change in the barrier for electrons between insulators was no better than predicting none.", "caveats": ["By our own rule, a cell is partly crystallised if its cations' strongest Bragg peak is over half a perfect crystal's. Glassy ones have 0.15 to 0.4 of it, and some lie between.", "The hybrid's gaps of these glasses can miss those of real films by about 2 eV either way. Silica's is 9.9 eV against a measured 8.9 (Afanas'ev and Stesmans, 2000), and MgO's barriers on GaN are 2.3 eV for holes and 0.1 for electrons, against a measured 1.2 and 2.8 (Supardan and colleagues, 2019)."], "quench_ps": 13.8, "partly_crystallised": false, "density_g_cm3": 3.168, "optical_permittivity_zz": 2.949, "gap_ev": {"r2scan": 4.39, "hse06": 5.387, "dielectric_dependent_pbe0": 6.979, "dielectric_dependent_pbe0_with_vibrations": 6.553}, "cations": {"Al": {"anions_around": 4.529, "median_bond_angstrom": 1.83}}, "largest_force_left_ev_angstrom": 0.013, "structure_from_learned_potential": {"lattice_angstrom": [[10.992, 0.0, 0.0], [0.0, 10.992, 0.0], [0.0, 0.0, 10.992]], "sites_fractional": [["O", 0.1508, 0.2568, 0.0512], ["Al", 0.5003, 0.6232, 0.2911], ["N", 0.7405, 0.7397, 0.4355], ["Al", 0.1234, 0.2469, 0.219], ["Al", 0.0496, 0.5751, 0.4948], ["Al", 0.6348, 0.2137, 0.657], ["Al", 0.4286, 0.8242, 0.5063], ["O", 0.1363, 0.5784, 0.1563], ["O", 0.3764, 0.4217, 0.4832], ["O", 0.1151, 0.0881, 0.603], ["Al", 0.2595, 0.6864, 0.1225], ["Al", 0.5978, 0.2562, 0.1945], ["Al", 0.8536, 0.2653, 0.1071], ["Al", 0.0489, 0.8202, 0.8714], ["O", 0.3652, 0.5797, 0.2109], ["O", 0.0846, 0.2558, 0.797], ["Al", 0.869, 0.4236, 0.6143], ["O", 0.749, 0.1782, 0.1945], ["Al", 0.8967, 0.2205, 0.7828], ["O", 0.2448, 0.6448, 0.9645], ["O", 0.3665, 0.173, 0.4768], ["Al", 0.9044, 0.62, 0.744], ["Al", 0.5328, 0.3856, 0.4626], ["Al", 0.1818, 0.0986, 0.0383], ["Al", 0.4733, 0.106, 0.3573], ["Al", 0.4702, 0.7212, 0.7143], ["Al", 0.488, 0.111, 0.0347], ["Al", 0.6685, 0.7332, 0.0927], ["O", 0.3455, 0.0027, 0.3062], ["O", 0.001, 0.7261, 0.4924], ["O", 0.1395, 0.0802, 0.1894], ["O", 0.8115, 0.4552, 0.4697], ["Al", 0.1903, 0.0331, 0.3323], ["O", 0.917, 0.9594, 0.1106], ["O", 0.3905, 0.7975, 0.0889], ["O", 0.0915, 0.0252, 0.9306], ["O", 0.1055, 0.8907, 0.7313], ["Al", 0.0862, 0.5947, 0.9799], ["O", 0.6647, 0.879, 0.1832], ["N", 0.2467, 0.3573, 0.2687], ["N", 0.5567, 0.8359, 0.6142], ["O", 0.8261, 0.4917, 0.2558], ["Al", 0.1377, 0.4005, 0.712], ["Al", 0.1538, 0.9307, 0.5834], ["Al", 0.844, 0.5235, 0.0993], ["Al", 0.3758, 0.9879, 0.861], ["O", 0.0323, 0.4568, 0.384], ["Al", 0.6618, 0.9497, 0.8903], ["O", 0.5655, 0.9883, 0.4278], ["O", 0.27, 0.4973, 0.6993], ["O", 0.1451, 0.4544, 0.8764], ["O", 0.5066, 0.1176, 0.1936], ["O", 0.7295, 0.232, 0.7837], ["O", 0.5588, 0.259, 0.3624], ["O", 0.3192, 0.9372, 0.5639], ["Al", 0.1086, 0.0804, 0.7706], ["O", 0.599, 0.6172, 0.6659], ["Al", 0.8664, 0.9193, 0.7121], ["Al", 0.6989, 0.3026, 0.9255], ["Al", 0.1653, 0.5052, 0.296], ["O", 0.0142, 0.5115, 0.6388], ["O", 0.5844, 0.2362, 0.0188], ["O", 0.1619, 0.3271, 0.5633], ["O", 0.9362, 0.0676, 0.7657], ["O", 0.5951, 0.4176, 0.8708], ["O", 0.5578, 0.6192, 0.0345], ["Al", 0.2691, 0.301, 0.4365], ["O", 0.438, 0.6165, 0.8359], ["O", 0.7122, 0.9667, 0.7382], ["O", 0.1454, 0.1827, 0.386], ["O", 0.5244, 0.0319, 0.9011], ["O", 0.9278, 0.2785, 0.6338], ["O", 0.9736, 0.7827, 0.2823], ["Al", 0.9466, 0.8015, 0.1261], ["O", 0.0675, 0.7687, 0.0277], ["O", 0.3676, 0.4363, 0.9941], ["O", 0.333, 0.0633, 0.0049], ["Al", 0.6137, 0.9896, 0.6006], ["Al", 0.4665, 0.7363, 0.9533], ["O", 0.4005, 0.8347, 0.8304], ["O", 0.5776, 0.5237, 0.3989], ["Al", 0.8296, 0.0778, 0.4563], ["O", 0.6197, 0.8079, 0.9495], ["O", 0.5113, 0.1072, 0.6604], ["N", 0.1986, 0.6109, 0.4275], ["O", 0.6483, 0.6511, 0.2336], ["Al", 0.9119, 0.0297, 0.9539], ["Al", 0.7698, 0.0073, 0.1684], ["Al", 0.0523, 0.3355, 0.9498], ["O", 0.9009, 0.8816, 0.8733], ["Al", 0.8859, 0.8265, 0.4226], ["Al", 0.3558, 0.4246, 0.1588], ["Al", 0.6898, 0.7327, 0.5973], ["Al", 0.5281, 0.466, 0.0087], ["O", 0.3699, 0.6947, 0.589], ["N", 0.8051, 0.4887, 0.7482], ["O", 0.2844, 0.0777, 0.7617], ["Al", 0.0468, 0.2149, 0.5246], ["Al", 0.3025, 0.528, 0.8665], ["O", 0.7472, 0.0325, 0.9957], ["O", 0.8902, 0.9481, 0.5452], ["Al", 0.3065, 0.5553, 0.5488], ["O", 0.1281, 0.9156, 0.4247], ["N", 0.9055, 0.2252, 0.9562], ["O", 0.9135, 0.2122, 0.4222], ["Al", 0.642, 0.4806, 0.731], ["O", 0.829, 0.6869, 0.0804], ["Al", 0.1188, 0.7612, 0.363], ["Al", 0.7311, 0.5791, 0.3615], ["O", 0.0231, 0.6634, 0.8371], ["O", 0.9733, 0.478, 0.0155], ["O", 0.9688, 0.3004, 0.212], ["Al", 0.373, 0.857, 0.24], ["O", 0.754, 0.3917, 0.0565], ["O", 0.517, 0.3974, 0.1641], ["Al", 0.6339, 0.8496, 0.3443], ["Al", 0.9001, 0.3732, 0.348], ["Al", 0.3574, 0.0879, 0.6149], ["O", 0.2236, 0.7952, 0.2424], ["N", 0.4715, 0.7798, 0.3492], ["O", 0.8292, 0.7506, 0.6839], ["O", 0.7129, 0.1203, 0.5546], ["O", 0.5967, 0.363, 0.6136], ["O", 0.8037, 0.9736, 0.3361]]}, "structure_after_r2scan": {"lattice_angstrom": [[11.255, 0.121, 0.052], [0.121, 10.785, 0.047], [0.052, 0.047, 10.926]], "sites_fractional": [["O", 0.1478, 0.2559, 0.0519], ["Al", 0.5015, 0.6148, 0.2828], ["N", 0.7399, 0.7399, 0.4363], ["Al", 0.1225, 0.2455, 0.2196], ["Al", 0.0487, 0.5748, 0.4967], ["Al", 0.637, 0.2108, 0.6592], ["Al", 0.4314, 0.8223, 0.5046], ["O", 0.1395, 0.5754, 0.154], ["O", 0.3759, 0.4208, 0.483], ["O", 0.1135, 0.0863, 0.6047], ["Al", 0.2564, 0.6879, 0.1192], ["Al", 0.5961, 0.2564, 0.1976], ["Al", 0.8544, 0.2655, 0.1097], ["Al", 0.0513, 0.82, 0.8704], ["O", 0.3633, 0.5806, 0.2087], ["O", 0.0835, 0.2563, 0.7976], ["Al", 0.8718, 0.4246, 0.6152], ["O", 0.7468, 0.181, 0.195], ["Al", 0.8955, 0.2228, 0.7833], ["O", 0.2411, 0.6475, 0.9606], ["O", 0.3654, 0.1715, 0.4753], ["Al", 0.9029, 0.6192, 0.7494], ["Al", 0.5302, 0.3833, 0.4652], ["Al", 0.181, 0.0953, 0.0378], ["Al", 0.4709, 0.1038, 0.3562], ["Al", 0.4725, 0.7195, 0.7146], ["Al", 0.483, 0.1191, 0.0344], ["Al", 0.6691, 0.7368, 0.0915], ["O", 0.3453, 0.002, 0.3064], ["O", 0.997, 0.7266, 0.4908], ["O", 0.1409, 0.0754, 0.1902], ["O", 0.8139, 0.4578, 0.4713], ["Al", 0.1927, 0.0303, 0.3333], ["O", 0.9149, 0.9635, 0.1076], ["O", 0.3851, 0.7989, 0.0861], ["O", 0.0931, 0.022, 0.9302], ["O", 0.1157, 0.8879, 0.7339], ["Al", 0.0878, 0.5925, 0.9799], ["O", 0.6668, 0.8834, 0.1837], ["N", 0.2464, 0.3548, 0.2684], ["N", 0.5559, 0.8354, 0.6125], ["O", 0.8256, 0.4928, 0.2551], ["Al", 0.1389, 0.401, 0.7144], ["Al", 0.1626, 0.9295, 0.586], ["Al", 0.8444, 0.5249, 0.0972], ["Al", 0.3778, 0.9927, 0.8615], ["O", 0.0321, 0.4574, 0.3829], ["Al", 0.6583, 0.9559, 0.8891], ["O", 0.5658, 0.9843, 0.4225], ["O", 0.2686, 0.4971, 0.7009], ["O", 0.1474, 0.4528, 0.8801], ["O", 0.5019, 0.1212, 0.193], ["O", 0.7311, 0.2308, 0.7845], ["O", 0.556, 0.2559, 0.3644], ["O", 0.3227, 0.937, 0.5632], ["Al", 0.1078, 0.0794, 0.7708], ["O", 0.6023, 0.6168, 0.6706], ["Al", 0.862, 0.9198, 0.7121], ["Al", 0.7006, 0.3012, 0.9286], ["Al", 0.1642, 0.5046, 0.2967], ["O", 0.0129, 0.5103, 0.6416], ["O", 0.5841, 0.2407, 0.0217], ["O", 0.162, 0.3281, 0.5636], ["O", 0.9363, 0.067, 0.7673], ["O", 0.5984, 0.4185, 0.8721], ["O", 0.5574, 0.6201, 0.0394], ["Al", 0.2683, 0.3006, 0.4371], ["O", 0.4373, 0.6148, 0.8395], ["O", 0.7096, 0.9684, 0.7359], ["O", 0.1457, 0.1823, 0.3865], ["O", 0.5221, 0.0397, 0.9006], ["O", 0.9301, 0.2767, 0.6335], ["O", 0.9741, 0.7835, 0.2804], ["Al", 0.9449, 0.8029, 0.1244], ["O", 0.0649, 0.7674, 0.028], ["O", 0.3696, 0.4329, 0.9938], ["O", 0.3324, 0.0692, 0.0045], ["Al", 0.6139, 0.9891, 0.5925], ["Al", 0.4686, 0.7382, 0.9544], ["O", 0.4069, 0.8378, 0.8295], ["O", 0.5801, 0.5192, 0.3963], ["Al", 0.8321, 0.0803, 0.4556], ["O", 0.6179, 0.8112, 0.9499], ["O", 0.5127, 0.1084, 0.657], ["N", 0.195, 0.6102, 0.4297], ["O", 0.6478, 0.658, 0.2366], ["Al", 0.9094, 0.0309, 0.9502], ["Al", 0.7706, 0.0092, 0.1698], ["Al", 0.0501, 0.334, 0.95], ["O", 0.904, 0.8791, 0.8713], ["Al", 0.8821, 0.8286, 0.4203], ["Al", 0.3548, 0.4233, 0.1593], ["Al", 0.6901, 0.7323, 0.5995], ["Al", 0.5258, 0.4657, 0.0074], ["O", 0.3747, 0.6914, 0.5893], ["N", 0.8073, 0.4854, 0.7519], ["O", 0.2858, 0.0811, 0.7599], ["Al", 0.0484, 0.2151, 0.5245], ["Al", 0.3025, 0.5279, 0.8666], ["O", 0.7471, 0.0344, 0.9912], ["O", 0.8872, 0.9483, 0.5468], ["Al", 0.3046, 0.5562, 0.5488], ["O", 0.1319, 0.9138, 0.4287], ["N", 0.9057, 0.2244, 0.9568], ["O", 0.9171, 0.2138, 0.423], ["Al", 0.6478, 0.4771, 0.7316], ["O", 0.8273, 0.6906, 0.0797], ["Al", 0.1146, 0.7624, 0.3628], ["Al", 0.7303, 0.5779, 0.364], ["O", 0.0225, 0.6614, 0.8363], ["O", 0.9735, 0.4789, 0.0157], ["O", 0.9688, 0.2983, 0.2119], ["Al", 0.3686, 0.8538, 0.24], ["O", 0.7564, 0.394, 0.0556], ["O", 0.5148, 0.4019, 0.1682], ["Al", 0.6273, 0.8367, 0.3394], ["Al", 0.9026, 0.3749, 0.3484], ["Al", 0.3623, 0.0877, 0.6155], ["O", 0.221, 0.7962, 0.2418], ["N", 0.4687, 0.7735, 0.3466], ["O", 0.8253, 0.7494, 0.6864], ["O", 0.7108, 0.1214, 0.5488], ["O", 0.5971, 0.363, 0.6149], ["O", 0.8137, 0.9765, 0.3339]]}, "run_times": ["r²SCAN and HSE06 on the channel's crystal in our DFT code (8 atoms): 8 s on 16 vCPUs (Intel Xeon).", "melt and quench of the insulator on the channel with PET-MAD, 10 runs (296 atoms): 964 to 4,364 s each on 16 vCPUs (AMD EPYC, Intel Xeon).", "r²SCAN relaxation of the stack in our DFT code, 10 runs (392 atoms): 112 to 339 s each on 16 vCPUs (AMD EPYC, Intel Xeon).", "melt, quench and vibrations of the glass with PET-MAD, on its energy's gradient, 6 runs (124 atoms): 2,167 to 2,810 s each on 4 vCPUs (Intel Xeon).", "r²SCAN relaxation of the glass in our DFT code, 6 runs (124 atoms): 77 to 310 s each on 16 vCPUs (AMD EPYC).", "levels of the glass in our DFT code, once with HSE06 and twice with dielectric-dependent PBE0, 6 runs (124 atoms): 127 to 286 s each on 16 vCPUs (AMD EPYC, Intel Xeon)."]}